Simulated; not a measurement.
{"material": "P-3m1 Ta₂C(0001) on Fm-3m YSb(100)", "family": "joints between two conductors", "design": {"substrate": "YSb", "film": "Ta2C", "fit": 1}, "method": "One abrupt interface between two stoichiometric slabs in vacuum, at 0 K, with the film strained to the substrate. Indices are on the axes of each space group's standard setting. Each crystal was relaxed beforehand in r²SCAN+rVV10 in VASP. The learned potential PET-MAD ranked its faces and endings, and with D3 chose the arrangement, and but for magnetic metals and some other magnets set the film's thinning and inner displacements and each slab's far face, which DFT holds as they are. r²SCAN+rVV10 in our DFT code (PAW, 480 eV, dipole correction) relaxed up to 6 Å on each side of the interface, and the same atoms of each slab alone, for up to three pairs of endings. The values are those of the pair with the highest work of separation less the cost of its two cuts, which is the potential's less what the bare slabs gain in DFT.", "check_against_measurements": {"summary": "The works were compared with published values for 30 pairs. The 6 pairs of solid elements, whose values rest on estimated surface energies, were 0.27 J/m² off (root mean square), but the 24 of a metal on a carbide, nitride or boride, mostly measured as liquid drops and then raised by 28% (the median by which the solid metals' calculated surface energies exceed their liquids' measured surface tensions), were 1.3 J/m² too high on average, and their differences hardly beat predicting none (1.15 against 1.26 J/m²). The work functions of 41 faces, nearly all of elements, were 0.31 eV off, and 0.11 eV too low on average. Works between other compounds, and the distance, are unchecked. About a fifth of the library was added after this comparison: most of its magnets, ordered alloys and semimetals, every crystal of over 24 atoms, and those with Pr, Nd or a noble gas.", "properties": {"work of separation": {"bar": "missed, with an error in a change of 1.18 J/m², against a bar of 0.45 and 1.44 for predicting no change", "least_change_taken_as_resolved": "1.45 J/m²"}, "contact potential": {"bar": "missed, with an error in a change of 0.41 eV, against a bar of 0.30 and 0.82 for predicting no change", "least_change_taken_as_resolved": "0.45 eV"}}}, "warnings": ["Nothing tests how far the two crystals would react in time, or whether this interface could be grown. Other faces, endings or oxygen contents can give very different values."], "caution": "Some of these results are doubtful; see the notes after them.", "substrate": {"formula": "YSb", "space_group": "Fm-3m", "lattice_lengths_A": [6.192, 6.192, 6.192], "face": "(100)", "cells_in_the_ending": 1, "outer_planes_before_relaxing": "YSb, YSb at 3.1 Å", "on_the_relaxed_bare_face": "each element's outermost atom lies at a depth of 0.0 Å for Sb and 0.2 Å for Y", "bare_work_function_eV": 4.08}, "film": {"formula": "Ta2C", "space_group": "P-3m1", "lattice_lengths_A": [3.103, 3.103, 4.935], "face": "(0001)", "cells_in_the_ending": 1, "outer_planes_before_relaxing": "Ta, C at 1.3 Å, Ta at 2.5 Å", "on_the_relaxed_bare_face": "each element's outermost atom lies at a depth of 0.0 Å for Ta and 1.2 Å for C", "note": "The lattice lengths are the unstrained crystal's, and the bare levels the strained film's.", "bare_work_function_eV": 5.07}, "fit": "12 cells of Ta₂C(0001) on 5 of YSb(100), with [11-20] along [001], in 95.9 Å² and 148 atoms; the film is strained by −0.2% and −4.0% in the plane and +1.6% along its normal", "values": {"work_of_separation_J_per_m2": 2.6, "shortest_distance_across_A": 2.78, "contact_potential_eV": 0.99}, "standard_errors": {}, "definitions": {"work_of_separation_J_per_m2": "The energy to part the interface into two relaxed slabs, with the film still strained.", "shortest_distance_across_A": "The shortest distance between an atom of the substrate and one of the film.", "contact_potential_eV": "The film's work function less the substrate's, on the bare faces that join."}, "search": ["the learned potential PET-MAD, with D3's dispersion, relaxed 32 placings, and has a work of separation of 2.79 J/m² for this one", "YSb ends, before relaxing and in one cell of its face, in YSb, YSb at 3.1 Å", "Ta₂C ends, before relaxing and in one cell of its face, in Ta, C at 1.3 Å, Ta at 2.5 Å"], "other_endings": [], "bonding": "shortest distance across 2.78 Å (Ta–Sb, the film's atom first); contacts within 1.17 times their covalent radii and 0.7 Å of both atoms' shortest: Ta–Sb 13.6 per nm² at 2.78–3.20 Å, Ta–Y 11.5 per nm² at 2.92–3.52 Å", "structure": {"cell_A": [[4.379, 4.379, 0.0], [-13.136, 8.757, 0.0], [0.0, 0.0, 38.4]], "symbols": "Y Sb Y Sb Y Sb Y Sb Y Sb Y Sb Y Sb Y Sb Y Sb Y Sb Y Sb Y Sb Y Sb Y Sb Y Sb Y Sb Y Sb Y Sb Y Sb Y Sb Ta C Ta Ta C Ta Ta C Ta Ta C Ta Ta C Ta Ta C Ta Ta C Ta Ta C Ta Ta C Ta Ta C Ta Ta C Ta Ta C Ta Ta C Ta Ta C Ta Ta C Ta Ta C Ta Ta C Ta Ta C Ta Ta C Ta Ta C Ta Ta C Ta Ta C Ta Ta C Ta Ta C Ta Ta C Ta Ta C Ta Ta C Ta Ta C Ta Ta C Ta Ta C Ta Ta C Ta Ta C Ta Ta C Ta Ta C Ta Ta C Ta Ta C Ta", "substrate_atoms": 40, "positions_from_the_learned_potential_A": [[-6.57, 10.96, 7.13], [-8.76, 8.77, 6.88], [-8.76, 8.76, 10.04], [-6.57, 10.95, 10.12], [-6.56, 10.96, 13.21], [-8.73, 8.74, 13.13], [-8.78, 8.8, 16.16], [-6.46, 10.86, 16.58], [-2.19, 6.58, 7.13], [-4.38, 4.39, 6.88], [-4.38, 4.38, 10.04], [-2.19, 6.57, 10.12], [-2.18, 6.58, 13.19], [-4.37, 4.39, 13.08], [-4.37, 4.43, 16.04], [-2.21, 6.65, 16.41], [-6.57, 6.58, 7.13], [-4.38, 8.77, 6.88], [-4.38, 8.76, 10.04], [-6.57, 6.57, 10.12], [-6.56, 6.58, 13.19], [-4.37, 8.77, 13.09], [-4.33, 8.73, 16.06], [-6.49, 6.51, 16.44], [2.19, 2.2, 7.13], [-0.0, 0.01, 6.88], [0.0, 0.01, 10.04], [2.19, 2.2, 10.12], [2.19, 2.2, 13.13], [0.0, 0.01, 13.22], [-13.12, 8.76, 16.34], [2.19, 2.21, 16.04], [-2.19, 2.2, 7.13], [-0.0, 4.39, 6.88], [0.0, 4.38, 10.04], [-2.19, 2.2, 10.12], [-2.18, 2.19, 13.2], [-0.02, 4.41, 13.13], [0.03, 4.37, 16.16], [-2.27, 2.29, 16.59], [-0.31, 4.71, 31.52], [-2.01, 4.22, 30.22], [-0.79, 3.0, 28.94], [-0.27, 4.68, 26.5], [-1.98, 4.19, 25.22], [-0.76, 2.97, 23.94], [-0.26, 4.66, 21.5], [-1.94, 4.14, 20.21], [-0.69, 2.89, 18.98], [-2.5, 2.52, 31.52], [0.18, 6.41, 30.22], [1.4, 5.19, 28.94], [-2.46, 2.49, 26.5], [0.21, 6.38, 25.22], [1.43, 5.16, 23.94], [-2.45, 2.47, 21.53], [0.26, 6.33, 20.21], [1.51, 5.09, 18.98], [2.61, 3.98, 31.52], [0.91, 3.49, 30.22], [2.13, 2.27, 28.94], [2.64, 3.95, 26.5], [0.94, 3.46, 25.22], [2.16, 2.24, 23.94], [2.65, 3.91, 21.54], [0.99, 3.41, 20.26], [-10.93, 10.95, 18.83], [-9.79, 9.82, 31.52], [-11.5, 9.33, 30.22], [-10.28, 8.11, 28.94], [-9.76, 9.79, 26.5], [-11.46, 9.3, 25.22], [-10.24, 8.08, 23.94], [-9.73, 9.75, 21.53], [-11.41, 9.28, 20.3], [-10.24, 8.06, 18.99], [0.42, 1.79, 31.52], [-1.28, 1.3, 30.22], [-0.06, 0.08, 28.94], [0.46, 1.76, 26.5], [-1.25, 1.27, 25.22], [-0.03, 0.05, 23.94], [0.49, 1.74, 21.55], [-1.23, 1.25, 20.31], [-13.12, 8.76, 19.2], [-7.6, 12.01, 31.52], [-9.31, 11.52, 30.22], [-8.09, 10.3, 28.94], [-7.57, 11.98, 26.5], [-9.27, 11.49, 25.22], [-8.05, 10.27, 23.94], [-7.53, 11.92, 21.57], [-9.26, 11.44, 20.3], [-8.04, 10.26, 18.99], [-6.88, 9.09, 31.52], [-8.58, 8.6, 30.22], [-7.36, 7.38, 28.94], [-6.84, 9.06, 26.5], [-8.54, 8.57, 25.22], [-7.32, 7.35, 23.94], [-6.8, 9.0, 21.51], [-8.52, 8.55, 20.26], [-7.33, 7.35, 18.97], [-9.06, 6.9, 31.52], [-6.39, 10.79, 30.22], [-5.17, 9.57, 28.94], [-9.03, 6.87, 26.5], [-6.35, 10.76, 25.22], [-5.14, 9.54, 23.94], [-8.99, 6.82, 21.51], [-6.33, 10.73, 20.26], [-5.14, 9.53, 18.97], [-3.96, 8.36, 31.52], [-5.66, 7.87, 30.22], [-4.44, 6.65, 28.94], [-3.92, 8.33, 26.5], [-5.62, 7.84, 25.22], [-4.41, 6.62, 23.94], [-3.88, 8.28, 21.45], [-5.59, 7.8, 20.15], [-4.37, 6.57, 18.79], [-3.23, 5.44, 31.52], [-4.93, 4.95, 30.22], [-3.71, 3.73, 28.94], [-3.19, 5.41, 26.5], [-4.89, 4.92, 25.22], [-3.68, 3.7, 23.94], [-3.18, 5.39, 21.46], [-4.87, 4.89, 20.16], [-3.61, 3.63, 18.98], [-6.15, 6.17, 31.52], [-7.85, 5.68, 30.22], [-6.63, 4.46, 28.94], [-6.11, 6.14, 26.5], [-7.81, 5.65, 25.22], [-6.59, 4.43, 23.94], [-6.08, 6.1, 21.45], [-7.78, 5.61, 20.15], [-6.55, 4.39, 18.79], [-1.04, 7.63, 31.52], [-2.74, 7.14, 30.22], [-1.52, 5.92, 28.94], [-1.0, 7.6, 26.5], [-2.71, 7.11, 25.22], [-1.49, 5.89, 23.94], [-1.0, 7.58, 21.46], [-2.67, 7.07, 20.13], [-1.42, 5.81, 18.96]], "relaxed_positions_A": [[-6.57, 10.96, 7.13], [-8.76, 8.77, 6.88], [-8.76, 8.76, 10.04], [-6.57, 10.95, 10.12], [-6.56, 10.95, 13.21], [-8.73, 8.74, 13.14], [-8.81, 8.82, 16.2], [-6.46, 10.86, 16.62], [-2.19, 6.58, 7.13], [-4.38, 4.39, 6.88], [-4.38, 4.38, 10.04], [-2.19, 6.57, 10.12], [-2.17, 6.57, 13.18], [-4.38, 4.39, 13.08], [-4.4, 4.42, 16.04], [-2.23, 6.63, 16.46], [-6.57, 6.58, 7.13], [-4.38, 8.77, 6.88], [-4.38, 8.76, 10.04], [-6.57, 6.57, 10.12], [-6.58, 6.59, 13.18], [-4.37, 8.76, 13.09], [-4.32, 8.72, 16.05], [-6.49, 6.51, 16.5], [2.19, 2.2, 7.13], [-0.0, 0.01, 6.88], [0.0, 0.01, 10.04], [2.19, 2.2, 10.12], [2.19, 2.2, 13.18], [0.0, 0.01, 13.18], [-13.12, 8.75, 16.26], [2.19, 2.2, 16.09], [-2.19, 2.2, 7.13], [-0.0, 4.39, 6.88], [0.0, 4.38, 10.04], [-2.19, 2.2, 10.12], [-2.18, 2.19, 13.2], [-0.02, 4.4, 13.14], [0.05, 4.34, 16.2], [-2.26, 2.28, 16.63], [-0.32, 4.72, 31.56], [-2.03, 4.23, 30.26], [-0.81, 3.01, 28.98], [-0.29, 4.69, 26.54], [-1.99, 4.2, 25.26], [-0.77, 2.98, 23.98], [-0.25, 4.65, 21.52], [-1.94, 4.15, 20.25], [-0.71, 2.89, 19.03], [-2.51, 2.53, 31.56], [0.16, 6.42, 30.26], [1.38, 5.2, 28.98], [-2.48, 2.5, 26.54], [0.2, 6.39, 25.26], [1.42, 5.17, 23.98], [-2.45, 2.47, 21.55], [0.25, 6.34, 20.25], [1.51, 5.1, 19.03], [2.6, 3.99, 31.56], [0.89, 3.5, 30.26], [2.11, 2.28, 28.98], [2.63, 3.96, 26.54], [0.93, 3.47, 25.26], [2.15, 2.25, 23.98], [2.65, 3.91, 21.56], [0.98, 3.41, 20.27], [-10.94, 10.95, 18.89], [-9.81, 9.83, 31.56], [-11.51, 9.34, 30.26], [-10.29, 8.12, 28.98], [-9.78, 9.8, 26.54], [-11.48, 9.31, 25.26], [-10.26, 8.09, 23.98], [-9.74, 9.76, 21.54], [-11.42, 9.27, 20.32], [-10.24, 8.04, 19.03], [0.41, 1.8, 31.56], [-1.3, 1.31, 30.26], [-0.08, 0.09, 28.98], [0.44, 1.77, 26.54], [-1.26, 1.28, 25.26], [-0.04, 0.06, 23.98], [0.49, 1.74, 21.56], [-1.22, 1.24, 20.34], [-13.13, 8.76, 19.18], [-7.62, 12.02, 31.56], [-9.32, 11.53, 30.26], [-8.1, 10.31, 28.98], [-7.59, 11.99, 26.54], [-9.29, 11.5, 25.26], [-8.07, 10.28, 23.98], [-7.54, 11.94, 21.58], [-9.26, 11.43, 20.32], [-8.02, 10.26, 19.03], [-6.89, 9.1, 31.56], [-8.59, 8.61, 30.26], [-7.37, 7.39, 28.98], [-6.86, 9.07, 26.54], [-8.56, 8.58, 25.26], [-7.34, 7.36, 23.98], [-6.81, 9.01, 21.54], [-8.53, 8.54, 20.29], [-7.33, 7.34, 19.02], [-9.08, 6.91, 31.56], [-6.4, 10.8, 30.26], [-5.18, 9.58, 28.98], [-9.05, 6.88, 26.54], [-6.37, 10.77, 25.26], [-5.15, 9.55, 23.98], [-9.0, 6.82, 21.54], [-6.34, 10.73, 20.31], [-5.14, 9.54, 18.99], [-3.97, 8.37, 31.56], [-5.67, 7.88, 30.26], [-4.45, 6.66, 28.98], [-3.94, 8.34, 26.54], [-5.64, 7.85, 25.26], [-4.42, 6.63, 23.98], [-3.89, 8.29, 21.46], [-5.6, 7.8, 20.2], [-4.39, 6.57, 18.83], [-3.24, 5.45, 31.56], [-4.94, 4.96, 30.26], [-3.72, 3.74, 28.98], [-3.21, 5.42, 26.54], [-4.91, 4.93, 25.26], [-3.69, 3.71, 23.98], [-3.19, 5.39, 21.47], [-4.87, 4.89, 20.18], [-3.61, 3.62, 19.0], [-6.16, 6.18, 31.56], [-7.86, 5.69, 30.26], [-6.64, 4.47, 28.98], [-6.13, 6.15, 26.54], [-7.83, 5.66, 25.26], [-6.61, 4.44, 23.98], [-6.09, 6.1, 21.48], [-7.78, 5.61, 20.2], [-6.55, 4.4, 18.83], [-1.05, 7.64, 31.56], [-2.76, 7.15, 30.26], [-1.53, 5.93, 28.98], [-1.02, 7.61, 26.54], [-2.72, 7.12, 25.26], [-1.5, 5.9, 23.98], [-1.0, 7.58, 21.48], [-2.68, 7.08, 20.16], [-1.43, 5.83, 19.0]], "largest_force_eV_per_A": 0.05}, "notes_on_the_results": {"warnings": ["YSb has few states at its Fermi level, which its faces, strain or doping can therefore move, and it's calculated without spin–orbit coupling."]}, "run_times": ["structure search with the learned potential PET-MAD and D3 (148 atoms): 107 s on 16 vCPUs (AMD EPYC).", "r²SCAN+rVV10 relaxation of a slab in our DFT code, 3 runs (40 to 148 atoms): 55 to 721 s each on 16 vCPUs (Intel Xeon).", "r²SCAN+rVV10 single point of a slab in our DFT code, 2 runs (108 to 148 atoms): 161 to 441 s each on 60 vCPUs (Intel Xeon).", "r²SCAN+rVV10 single point of a slab in our DFT code (40 atoms): 99 s on 16 vCPUs (Intel Xeon)."]}